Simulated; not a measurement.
{"formula": "ZnSnGe2O6", "space_group": "C2/c", "property": "electric field gradients and quadrupole couplings", "method": {"name": "r²SCAN", "program": "dft", "known_error": "In our tests on 74 crystals, 83 quadrupole couplings of various elements lay typically 10% from the measured ones, and within 25% four times in five, though small ones can be far off."}, "notes": ["The gradients are for atoms at rest. Vzz is the tensor's principal value of largest size. A coupling is the size of eQVzz/h, for the isotope's tabulated quadrupole moment Q (Stone, IAEA, INDC(NDS)-0833, 2021). A site's number counts its element's sites in the structure's order.", "Spin–orbit coupling is left out, which can move the gradients at and beside Sn. In our tests it moved some heavy elements' by next to nothing, and Bi's in Bi₂Se₃ by over half.", "The remaining notes are on the crystal's structure and ground state.", "The gap in r²SCAN is typically 20 to 30% too narrow, by our tests."], "caution": "Some of these results are doubtful; see the notes after them.", "values": {"sites": {"Zn": {"Vzz_1e21_V_per_m2": 10.6, "asymmetry": 0.64, "Vzz_axis": "along b", "isotope": "67Zn", "quadrupole_coupling_size_MHz": 31.4, "highest_NQR_line_MHz": 8.81}, "Sn": {"Vzz_1e21_V_per_m2": -22.3, "asymmetry": 0.45}, "Ge": {"Vzz_1e21_V_per_m2": -6.38, "asymmetry": 0.77, "isotope": "73Ge", "quadrupole_coupling_size_MHz": 30.3, "highest_NQR_line_MHz": 4.79}, "O1": {"Vzz_1e21_V_per_m2": 9.12, "asymmetry": 1.0, "isotope": "17O", "quadrupole_coupling_size_MHz": 5.64, "highest_NQR_line_MHz": 1.49}, "O2": {"Vzz_1e21_V_per_m2": 10.5, "asymmetry": 0.5, "isotope": "17O", "quadrupole_coupling_size_MHz": 6.47, "highest_NQR_line_MHz": 1.86}, "O3": {"Vzz_1e21_V_per_m2": 13.8, "asymmetry": 0.19, "isotope": "17O", "quadrupole_coupling_size_MHz": 8.54, "highest_NQR_line_MHz": 2.54}}}, "structure": {"cell": {"a": 10.975, "b": 10.088, "c": 5.618, "beta": 109.67}, "sites": [["Zn", "4e", 0, 0.2184, 0.25], ["Sn", "4e", 0, 0.6465, 0.25], ["Ge", "8f", 0.2248, 0.0963, 0.7035], ["O", "8f", 0.0856, 0.1956, 0.61], ["O", "8f", 0.1366, 0.3129, 0.1521], ["O", "8f", 0.211, 0.0338, 0.4006]], "relaxed_in": "r²SCAN", "starting_structure": "a calculated one from the Alexandria database"}, "ground_state": {"method": "r²SCAN", "program": "dft", "energy_above_hull_meV_per_atom": 106, "magnetic_order": "none"}, "notes_on_the_results": {"notes": ["Where the asymmetry is near 1, Vzz's sign and axis say little.", "The remaining notes are on the crystal's structure and ground state.", "Learned potentials relaxed some other structures of this formula and put them higher, and DFT didn't calculate them, so one may still be lower."]}, "run_times": {"this_property": ["r²SCAN single point with electric field gradients (20 atoms, 120 k-points): 7 s on 16 vCPUs (AMD EPYC)."]}}